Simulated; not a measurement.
{"formula": "Cu2ZrTe3", "space_group": "C2/m", "property": "point defect", "of": {"defect": "I on Te's site", "site": ["Te", "4i", 0.4154, 0, 0.6372]}, "method": {"name": "r²SCAN+rVV10 supercell at one k-point, searched from several starting structures in PBEsol, corrected for its size, and set against HSE06's band edges", "program": "VASP 6.6.1, with our DFT code for the band edges and the permittivity, and pydefect 0.10.1 for the correction", "known_error": "Twenty donors' levels were 0.15 eV from measured ones on average, but the seven deeper than 0.1 eV were 0.4 off and the worst 1.4; formation energies were 0.5 eV off for Schottky and Frenkel pairs, nearly all in halides, and a like calculation of neutral oxygen vacancies was 0.8 eV off; those tests had no host whose gap r²SCAN closes."}, "notes": ["I₂ is taken as no richer than at 1000 K and 1 bar, and all else is at 0 K.", "The remaining notes are on the crystal's structure and ground state.", "r²SCAN+rVV10 puts Cu's and Ag's filled d levels too high, so such a compound's gap is typically 0.6 to 1.1 eV too narrow, and can close."], "caution": "Some of these results are doubtful; see the notes after them.", "structure": {"cell": {"a": 20.375, "b": 4.062, "c": 7.289, "beta": 98.83}, "sites": [["Cu", "4i", 0.0487, 0, 0.1482], ["Cu", "4i", 0.2857, 0, 0.576], ["Zr", "4i", 0.3539, 0, 0.9493], ["Te", "4i", 0.079, 0, 0.8171], ["Te", "4i", 0.2499, 0, 0.2204], ["Te", "4i", 0.4154, 0, 0.6372]], "relaxed_in": "r²SCAN+rVV10", "starting_structure": "a calculated one from the Materials Project"}, "values": {"host_band_gap_eV": 0.3, "stable_charges": [1, 0], "transition_levels": [{"charges": "+1/0", "above_valence_band_eV": 0.24, "below_conduction_band_eV": 0.06, "kind": "shallow donor"}], "formation_energy_with_fermi_level_at_valence_band_top_eV": {"+1": 0.82, "0": 1.05}, "formation_energy_with_fermi_level_in_mid_gap_eV": 0.96, "growth_for_these_energies": {"favours_the_defect": "most", "chemical_potentials_from_elements_at_0_K_eV": {"I": -1.06, "Te": -0.4}, "in_equilibrium_with": ["elemental Cu", "I₂ gas at 1000 K and 1 bar", "solid ZrTe₂ from the Materials Project"]}}, "ground_state": {"method": "r²SCAN+rVV10", "program": "our DFT code", "energy_above_hull_meV_per_atom": 0, "magnetic_order": "none"}, "notes_on_the_results": {"notes": ["Charges from +1 to −1 were calculated, in a supercell of 48 atoms whose images lie 10.9 Å apart. There, at one mean-value k-point, away from Γ, VASP relaxed twelve defect structures with PBEsol, and then, with r²SCAN+rVV10, the best at each charge that the defect held. A relaxation stops, often at its first step in the second functional, once it is predicted to gain under 4 meV more in the first or 8 meV in the second, and that gain is counted. One that runs out of steps may have up to 50 meV left. The size correction (after Kumagai and Oba) uses a static permittivity of 11 to 21 by axis, from our DFT code's perturbation theory with r²SCAN. That functional gives this crystal next to no gap, so the permittivity is a rough one, from a coarse k-mesh that avoids the points of high symmetry, and with the response to a field in HSE06. Of three sites it is on the one that is lowest at a charge of +1, by 0.03 and 0.41 eV in PBEsol. Its other charges were started only there, and on another site its levels may differ.", "Aligned by the mean electrostatic potential, HSE06's valence-band top lies 0.29 eV below r²SCAN+rVV10's, and its conduction-band bottom 0.02 eV above r²SCAN+rVV10's, whose bands overlap by 0.01 eV with the supercell's settings. Since its bands meet or nearly do, r²SCAN+rVV10's edges needn't be the same states as HSE06's, so whatever rests on them is rough. Spin–orbit coupling is left out, and may narrow that gap by up to a few tenths of an eV. Unless it is said below, a deep level stays put while those edges move, so its depth changes by that edge's shift.", "The level (+1/0) is shallow: no deeper state of its electron was found by a search that began in PBEsol, and a hydrogen-like model with a calculated band mass of 0.94 free-electron masses binds it by roughly 0.06 eV.", "At a charge of +1, it has 3 Cu at 2.67 to 2.73 Å and 1 Zr at 2.83 Å, where Te had 3 Cu at 2.60 Å and 1 Zr at 2.76 Å.", "At a charge of −1 the extra electrons spread widely from each of the search's usual starting structures that settled in PBEsol, whose conduction band lies too low. A DX centre isn't ruled out.", "With the Fermi level at the valence-band top, the formation energy is 2.15 eV at a charge of −1. By these runs that charge is never stable, and in a larger cell the defect may not keep it.", "With so narrow a gap in r²SCAN the bands are far from parabolic, so the band mass is rough, and so is a shallow level's depth. Only the nearest neighbours are listed, so longer bonds may be left out."]}, "run_times": {"this_property": ["Our DFT code, r²SCAN single point (12 atoms, 36 k-points): 10 s on 4 vCPUs (AMD EPYC).", "Our DFT code, r²SCAN single point (12 atoms, 360 k-points): 16 s on 16 vCPUs (AMD EPYC).", "Our DFT code, r²SCAN single point with band energies, 3 runs (12 atoms, 160 k-points): from 10 s (bands at 21 k-points) to 22 s (bands at 233 k-points) on 16 vCPUs (AMD EPYC), summing to 43 s.", "Our DFT code, r²SCAN single point with band energies (12 atoms, 80 k-points, bands at 4 k-points): 20 s on 4 vCPUs (AMD EPYC).", "Our DFT code, HSE06 single point with band energies, 4 runs (12 atoms, 64 k-points): from 6.2 min (bands at 3 k-points) to 8.2 min (bands at 11 k-points) on 16 vCPUs (AMD EPYC), summing to 30 min.", "Our DFT code, HSE06 single point (12 atoms, 64 k-points): 3.6 min on 16 vCPUs (AMD EPYC).", "Our DFT code, r²SCAN DFPT permittivity and Born charges with their ground state, stopped by an error (12 atoms, 36 k-points): 4.5 min on 16 vCPUs (AMD EPYC).", "Our DFT code, HSE06 DFPT permittivity and Born charges with their ground state (12 atoms, 36 k-points): 46 min on 32 vCPUs (AMD EPYC).", "Our DFT code, r²SCAN DFPT Γ-point phonons with their ground state (12 atoms, 36 k-points): 19 min on 16 vCPUs (AMD EPYC).", "pydefect, finite-size charge corrections, 12 runs: 2 to 3 s each on 4 vCPUs (AMD EPYC), summing to 27 s.", "Its runs, timed or not, include those on the perfect crystal, and any on an element, but not those behind its hull of competing phases."]}}